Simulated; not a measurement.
{"formula": "LaZn2Ge2", "space_group": "I4/mmm", "property": "orbital make-up of the electronic states", "method": {"name": "r²SCAN, with Löwdin's projections of the states", "program": "our DFT code", "known_error": "In our tests on 61 crystals, our DFT code and VASP agreed within 0.05 eV on a centre and 1 point on a share nine times in ten, but another choice of orbitals often changes a share by 10 to 60% of itself, and typically moves a centre by 0.1 eV, or by 0.3 for an early metal's d and 0.7 for a metal's p."}, "notes": ["Our DFT code projects the states on free atoms' orbitals, made orthogonal by Löwdin's method, and our own script averages over energy, so counts and shares are approximate.", "A shell's centre is the mean energy of the middle 80% of its filled states, over all its element's atoms, and its marks are the means around their 10% and 90% points. Its count includes its share of the bonds, so a formally empty shell has one too.", "In our tests against measurement (in arXiv:1505.05245 and arXiv:2007.11150), r²SCAN put the d states of Zn and Cd 1.6 to 3.2 eV too high.", "Energies are from the Fermi level, and states are counted down to −12 eV, or −17 for La 5d, Zn 3d, Ge 4s and Ge 4p. A shell may have gaps between its marks, so its centre is a mean and needn't be a level. Weight in a distant band can pull a mark far out, and the centre too.", "Densities of states are of both spins, and are converged to about 5%, except beside narrow peaks and in dips. Those at the Fermi level are averaged over about 0.1 eV, so beside a steep edge they take in its tail.", "The rest of the states lies in shells that aren't named, such as most elements' outer s, or in no orbital, as between the atoms. Most metals' empty p shells aren't projected on, so their neighbours' counts and shares take in part of that weight.", "The d shell of La is wide enough to take in part of the neighbours' states, so its weight in the filled states and at the Fermi level can be too high.", "The f shell of La is empty in the free atom, so its count is mixed in from other states, and its weight in the filled states and at the Fermi level depends much on the projection."], "values": {"filled_shells": {"La 5d": {"electrons_per_atom": 2.3, "centre_eV": -2.79, "lower_mark_eV": -8.7, "upper_mark_eV": -0.3}, "La 4f": {"electrons_per_atom": 0.2, "centre_eV": -1.55, "lower_mark_eV": -5.5, "upper_mark_eV": -0.1}, "Zn 3d": {"electrons_per_atom": 10.0, "centre_eV": -7.87, "lower_mark_eV": -8.2, "upper_mark_eV": -7.6}, "Ge 4s": {"electrons_per_atom": 1.5, "centre_eV": -8.89, "lower_mark_eV": -10.8, "upper_mark_eV": -3.2}, "Ge 4p": {"electrons_per_atom": 3.4, "centre_eV": -3.24, "lower_mark_eV": -6.9, "upper_mark_eV": -0.9}}, "states_at_the_fermi_level_per_eV_per_atom": 0.38, "mean_states_per_eV_per_atom_in_ranges_from_the_fermi_level": {"−1.5 to 0 eV": 0.32, "−0.3 to 0 eV": 0.45, "0 to 0.3 eV": 0.29, "0 to 1.5 eV": 0.39}, "shares_at_the_fermi_level_percent": {"Ge 4p": 37, "La 5d": 35, "La 4f": 7, "Ge 4s": 6, "Zn 3d": 2, "the rest": 13}, "states_at_the_fermi_level_per_eV_per_atom_of_its_element": {"La 5d": 0.67, "La 4f": 0.14, "Zn 3d": 0.015, "Ge 4s": 0.056, "Ge 4p": 0.35}}, "structure": {"cell": {"a": 4.204, "c": 11.233}, "sites": [["La", "2a", 0, 0, 0], ["Zn", "4d", 0, 0.5, 0.25], ["Ge", "4e", 0, 0, 0.3822]], "relaxed_in": "r²SCAN", "starting_structure": "a calculated one from the Alexandria database"}, "ground_state": {"method": "r²SCAN", "program": "our DFT code", "energy_above_hull_meV_per_atom": 22, "magnetic_order": "none"}, "notes_on_the_results": {"notes": ["Within 1.5 eV of the Fermi level the density of states, per eV and atom and averaged over about 0.1 eV, is highest (0.92) at the upper end of that range. Within 1.5 eV of the Fermi level it is lowest (0.19) at −0.85 eV."]}, "run_times": {"this_property": ["Our DFT code, r²SCAN single point with density of states (5 atoms, 9×9×9 k-mesh, 17×17×17 k-mesh for the density of states): 31 s on 4 vCPUs (AMD EPYC)."]}}